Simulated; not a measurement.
{"formula": "ZrFeIr", "space_group": "Imma", "property": "magnetic moments under pressure", "method": {"name": "r²SCAN, from cells of slightly less and more volume with the shape and atoms relaxed, at 0 K", "program": "dft", "known_error": "In our tests of r²SCAN on three strongly magnetic metals, the net moment's fall with pressure was within 12% of the measured one in two of them, but three times too small in YFe₂, and in 29 crystals whose d ln m/d ln V was 1 or more, another meta-GGA found no magnetic order in half, and typically differed by a factor of two in the rest."}, "notes": ["The values leave out spin–orbit coupling.", "The remaining notes are on the crystal's structure and ground state.", "r²SCAN puts the magnetic metals Cr, Fe and Co too low in energy beside many of their compounds, so one that has been made can seem unstable, most of all where that element is among its competing phases.", "r²SCAN can give a metal moments that are too large, or that the real one lacks, and can choose the wrong order."], "caution": "The crystal's structure or ground state is in some doubt; see the notes after the results.", "values": {"log_moment_slope_with_log_volume": 0.96, "hydrostatic_bulk_modulus_GPa": 197}, "structure": {"cell": {"a": 4.912, "b": 5.39, "c": 7.196}, "sites": [["Zr", "4e", 0, 0.25, 0.622], ["Fe", "4c", 0.25, 0.25, 0.25], ["Ir", "4a", 0, 0, 0]], "relaxed_in": "r²SCAN", "starting_structure": "a calculated one from the Open Quantum Materials Database"}, "ground_state": {"method": "r²SCAN", "program": "dft", "energy_above_hull_meV_per_atom": 22, "magnetic_order": "antiferromagnetic"}, "notes_on_the_results": {"notes": ["With 2% less and more volume (steps of 0.02 in ln V), and the shape and atoms relaxed, in the same magnetic order, the pressure changes by +4.10 and −3.76 GPa, which is a bulk modulus of 197 GPa. Each 1% of volume changes a by 0.37%, b by 0.32% and c by 0.31%.", "The integral of the spin density's size, which is 1.14 μB per atom, changes by −1.96% when squeezed and by +1.89% when stretched, so d ln m/d ln V is 0.96.", "The remaining notes are on the crystal's structure and ground state.", "In its magnetic order, a distortion strains the crystal by up to 0.3%, which is averaged out in the structure that is given."]}, "run_times": {"this_property": ["r²SCAN relaxation in a fixed cell, 9 runs (12 atoms, 500 k-points, spin-polarised): from 21 s (1 step) to 90 s (3 steps) on 16 vCPUs, summing to 8.2 min."]}}